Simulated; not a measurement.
{"material": "amorphous As₃₃Se₅₃S₁₄", "nominal_atomic_percent": {"As": 33.0, "S": 14.0, "Se": 53.0}, "how_its_cells_were_made": "A learned potential (a NEP) cooled 6 melts of about 100 atoms (starting temperature 1200 K) at 0.7 K/ps, under 0.3 GPa, and another, PET-MAD, annealed them. VASP, in r²SCAN+rVV10 without spin, then relaxed each glass's atoms and volume at 0 K. The melts were cooled under a load, which was chosen to bring six trial glasses near their measured densities. So fast a quench leaves more disorder than a real glass has, and the composition may really crystallise or unmix.", "cell": "Number 1 of 6. One cell's values scatter about the glass's.", "atoms_in_the_cell": {"As": 32, "S": 14, "Se": 52}, "structure": {"method": "A learned potential's quench, last relaxed in r²SCAN+rVV10 by our DFT code.", "cubic_cell_side_angstrom": 14.185, "positions_angstrom": {"As": [[8.59, 9.23, 5.3], [11.32, 12.15, 0.98], [0.09, 3.79, 11.8], [5.62, 12.83, 12.51], [11.23, 13.12, 4.16], [4.63, 12.22, 4.7], [10.49, 6.07, 5.04], [13.2, 2.77, 5.12], [1.84, 6.77, 13.12], [4.14, 9.87, 8.43], [7.46, 3.2, 5.83], [5.88, 7.91, 10.48], [8.88, 2.13, 9.43], [0.85, 4.19, 1.35], [11.33, 3.19, 7.85], [6.63, 6.23, 3.95], [3.08, 10.93, 13.18], [5.38, 9.44, 2.65], [5.39, 0.69, 6.61], [12.68, 11.25, 10.06], [8.07, 1.03, 12.94], [1.93, 6.75, 4.67], [11.14, 9.01, 12.02], [8.41, 7.27, 12.54], [12.73, 6.96, 2.37], [9.96, 9.22, 8.64], [5.99, 6.85, 0.44], [2.69, 5.29, 10.18], [2.51, 13.5, 10.61], [4.72, 1.85, 9.65], [0.84, 9.36, 7.97], [7.95, 2.61, 1.57]], "S": [[1.52, 6.35, 1.16], [11.58, 8.81, 7.08], [11.24, 4.57, 9.7], [9.6, 1.97, 0.14], [7.75, 5.61, 13.93], [8.19, 9.97, 7.38], [9.93, 11.91, 2.74], [10.53, 13.76, 12.08], [11.76, 9.93, 1.11], [4.32, 12.43, 0.14], [8.72, 7.09, 6.04], [10.51, 6.95, 2.94], [4.41, 12.28, 10.64], [2.06, 6.25, 6.67]], "Se": [[13.38, 0.89, 1.77], [6.46, 11.5, 3.28], [6.59, 10.59, 12.67], [10.39, 11.48, 9.39], [1.81, 9.69, 0.7], [5.86, 12.52, 6.76], [5.16, 7.64, 8.22], [3.31, 1.02, 7.84], [13.15, 4.4, 6.83], [2.17, 4.22, 3.46], [2.22, 10.11, 2.96], [8.06, 0.81, 3.23], [13.19, 0.68, 6.5], [7.08, 10.08, 10.43], [9.17, 4.14, 4.35], [5.23, 5.35, 2.15], [2.65, 10.11, 6.54], [7.81, 6.48, 10.34], [12.73, 1.39, 8.7], [9.97, 12.5, 6.11], [12.95, 9.58, 13.48], [4.63, 4.26, 9.3], [7.8, 3.91, 8.12], [7.34, 8.46, 1.7], [13.34, 1.36, 13.69], [3.17, 4.86, 12.56], [14.03, 11.56, 8.08], [10.74, 6.72, 12.62], [13.67, 7.27, 4.56], [1.35, 12.45, 12.48], [5.31, 8.16, 4.74], [7.54, 2.77, 11.34], [9.7, 12.11, 13.36], [1.01, 3.64, 9.61], [1.1, 13.31, 4.1], [3.36, 1.39, 11.6], [13.97, 6.17, 12.03], [10.33, 1.18, 3.83], [6.21, 1.69, 0.17], [7.88, 0.08, 8.64], [12.78, 4.52, 2.09], [11.92, 3.29, 11.36], [12.85, 8.83, 10.29], [2.28, 9.34, 9.91], [1.36, 14.05, 1.94], [12.72, 13.66, 12.33], [10.98, 9.87, 5.26], [4.52, 0.41, 4.34], [1.41, 2.56, 4.93], [9.08, 0.56, 6.62], [5.64, 4.85, 5.65], [0.28, 11.11, 3.83]]}}, "density": {"method": "The volume that VASP's r²SCAN+rVV10 gave after the learned potential's quench.", "known_error": "It was about 4% under the measured density in 32 chalcogenide glasses and films.", "g_per_cm3": 4.05}, "thermal_conductivity": {"method": "Calculated by the harmonic theory of Allen and Feldman, in r²SCAN+rVV10 without spin, by our plane-wave PAW DFT code. That relaxed the cell's atoms again at its volume, to 0.003 eV/Å, and found its force constants by perturbation theory, at 300 eV and Γ. They were interpolated to 4×4×4 wavevectors, with the long-ranged forces of the Born charges. A mode's diffusivity sums its couplings to the others by the heat flux, and we gave that sum's delta function a Gaussian's standard deviation of 0.42 meV, which is four spacings of the lower half of the modes. The modes have Bose–Einstein statistics, and the structure is frozen at every temperature. Anharmonicity, the long free paths of sound waves, any electrons' heat and a film's interfaces are left out.", "known_error": "It usually reads low, and it failed its check on changes. For about 35 chalcogenide glasses and films at room temperature, it gave a median of about 0.75 of the measured value, and 0.6 to 1.15 for eight in ten. Most bulk selenides read about 0.7, as did Ge₂Sb₂Te₅, the best-measured film, while one laboratory's films and two Te-rich glasses mostly read high. It followed the changes among bulk Ge–Ga–Se glasses, but among like tellurides it did worse than assuming none. Other temperatures are unchecked, and many such glasses soften or crystallise below 600 K.", "cautions": ["Some of these results are doubtful; see the notes after them."], "at_300_k_w_per_m_k": 0.145, "along_x_y_and_z_at_300_k_w_per_m_k": [0.142, 0.128, 0.165], "by_temperature_w_per_m_k": {"100 K": 0.132, "150 K": 0.139, "200 K": 0.142, "250 K": 0.144, "300 K": 0.145, "400 K": 0.146, "500 K": 0.146, "600 K": 0.147}, "notes_on_the_results": {"cautions": ["In this cell, some interpolated modes away from Γ are imaginary, and are left out."]}}, "dielectric_response": {"method": "Perturbation theory in r²SCAN+rVV10 by our DFT code, on one shifted k-point, with the ions' part from the harmonic modes at Γ. One soft mode can dominate that part in a cell.", "known_error": "These weren't checked against measurements, and defect levels in a quenched cell's gap can inflate them. In 99 chalcogenide cells the electronic constant was a median 6% above that of a method in VASP, and the static one 9%.", "electronic_dielectric_constant": 7.31, "static_dielectric_constant": 10.3, "mean_born_charges_e": {"As": 1.77, "S": -1.19, "Se": -0.77}}, "run_times": ["r²SCAN+rVV10 relaxation, perturbation theory with a field and Allen–Feldman sums in our DFT code (98 atoms): 832 s on 16 vCPUs (AMD EPYC)."]}